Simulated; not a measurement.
{"material": "amorphous Hf₂₈Al₂₁Zr₂₁Te₃₀ oxide", "family": "optical oxide films and glasses", "design": {"base": "Zr", "second": "Al", "second_percent": 21, "third": "Hf", "third_percent": 28, "fourth": "Te", "fourth_percent": 30}, "nominal_atomic_percent": {"Al": 7.25, "Hf": 9.67, "O": 65.46, "Te": 10.36, "Zr": 7.25}, "method": "One cell of this glass, which learned potentials quenched from the melt and DFT then relaxed. One cell's values scatter about the glass's. Springs kept the hot anions from pairing. So fast a quench leaves more disorder than a real glass has, and the composition may really crystallise or unmix. VASP then calculated the cells in r²SCAN+rVV10 at one k-point, without spin. A cell counts as relaxed if no force is over 0.15 eV/Å. A learned potential proposes how the ions follow a strain or a field, and directions in which it slides are pinned. That can leave one cell's modulus a fifth too high. The moduli are Voigt's averages, an upper bound. Neighbours are counted within 1.32 times the cation's usual distance to its three nearest anions, and their means are over the cations. The mean bond length averages each kind of bond's median. The formation energy is from the elements' crystals and molecules, whose runs had their own cutoff and k-meshes, with no correction. The electrons' responses are plain r²SCAN's. The spectrum is of independent electrons on a finer mesh, with the empty bands raised by HSE06's shift. Tauc's line is fitted where α is 30,000 to 200,000 per cm, and no gap is given where it ends well below the cells' lowest transitions. The index is at 633 nm, from ε∞ in a finite field, with that spectrum's dispersion.", "check_against_measurements": {"summary": "Against measurements on dense films and bulk glasses of oxides and oxynitrides, this method's mean error, and its root-mean-square error in a change, were: density 1% low and 5% (45 cases); Young's modulus 18% low and 21% (29 cases); index 1% high and 3% (34 cases); dielectric constant κ 3% low and 37% (76 cases); Tauc gap 13% low and 23% (31 cases, and 1 with no value). Over amorphous materials of all sorts, they were 1% high and 2% for 50 bond lengths, and 1% high and 13% for 53 coordination numbers. No formation energy or thermal conductivity was compared.", "properties": {"density": {"bar": "met", "least_change_taken_as_resolved": "12%"}, "Young's modulus": {"bar": "missed, with an error in a change of 21% (23% among films), against a bar of 11% and 64% for predicting no change", "least_change_taken_as_resolved": "26%"}, "refractive index": {"bar": "missed, with an error in a change of 4.1% among films, against a bar of 3.5% and 19% for predicting no change", "least_change_taken_as_resolved": "7%"}, "dielectric constant κ": {"bar": "missed, with an error in a change of 37% (45% among films), against a bar of 15% and 90% for predicting no change", "least_change_taken_as_resolved": "57%"}, "Tauc gap": {"bar": "missed, with an error in a change of 23%, against a bar of 9% and 39% for predicting no change", "least_change_taken_as_resolved": "26%"}, "mean bond length": {"bar": "missed, with an error in a change of 2.7% among films, against a bar of 2% and 22% for predicting no change", "least_change_taken_as_resolved": "4%"}, "mean coordination number": {"bar": "missed, with an error in a change of 13% (15% among films), against a bar of 10% and 69% for predicting no change", "least_change_taken_as_resolved": "17%"}}}, "atoms_in_the_cell": {"Al": 8, "Hf": 10, "O": 68, "Te": 11, "Zr": 7}, "density_g_per_cm3": 6.326, "youngs_modulus_gpa": 104.117, "mean_coordination": 5.333, "mean_bond_length_angstrom": 2.031, "formation_energy_ev_per_atom": -2.771, "bulk_modulus_gpa": 92.887, "shear_modulus_gpa": 39.643, "failures": [], "structure_from_the_learned_potential": {"cubic_cell_side_angstrom": 11.035, "positions_angstrom": {"Al": [[6.252, 6.142, 9.813], [6.648, 4.87, 1.717], [6.764, 2.6, 5.287], [0.525, 2.752, 9.78], [0.739, 9.731, 4.032], [2.948, 2.87, 7.465], [1.876, 6.596, 4.908], [5.545, 1.809, 1.709]], "Hf": [[0.703, 7.211, 2.013], [8.583, 2.181, 0.701], [9.677, 10.754, 9.508], [11.014, 0.25, 1.312], [0.955, 8.378, 9.907], [8.627, 8.376, 4.929], [4.31, 4.24, 3.628], [8.738, 7.758, 8.231], [10.962, 1.289, 7.152], [9.704, 5.682, 10.691]], "O": [[3.067, 5.287, 9.303], [10.453, 4.549, 5.566], [1.101, 10.655, 6.673], [9.71, 3.033, 7.753], [8.263, 1.496, 9.573], [7.961, 3.867, 4.981], [2.851, 8.891, 10.75], [3.036, 1.615, 6.248], [10.437, 6.671, 8.949], [9.218, 0.045, 0.408], [8.189, 3.946, 2.072], [1.665, 8.367, 4.957], [5.613, 5.253, 8.381], [7.389, 7.487, 6.664], [1.899, 1.218, 1.623], [8.634, 5.33, 7.424], [4.316, 9.497, 3.825], [3.53, 4.378, 6.816], [9.77, 7.859, 0.293], [3.32, 4.302, 1.375], [9.859, 7.481, 6.504], [10.835, 0.05, 3.328], [10.772, 2.187, 0.379], [4.679, 2.079, 0.187], [7.049, 1.239, 4.212], [9.501, 7.793, 2.948], [8.537, 3.927, 10.465], [5.631, 3.418, 2.315], [10.465, 9.109, 8.529], [5.76, 0.289, 9.082], [5.229, 3.348, 5.039], [1.292, 6.243, 6.578], [1.112, 6.809, 0.107], [0.324, 1.911, 5.304], [4.719, 0.735, 2.867], [5.371, 10.906, 6.206], [1.919, 8.236, 8.214], [1.201, 3.082, 7.814], [2.193, 10.907, 4.072], [10.392, 5.508, 1.56], [7.931, 6.578, 9.701], [3.554, 6.087, 4.519], [2.091, 2.98, 10.617], [2.796, 7.375, 2.283], [7.976, 9.578, 8.846], [10.37, 9.43, 5.108], [0.725, 6.048, 3.696], [6.996, 1.215, 1.126], [10.941, 3.453, 3.333], [8.22, 10.144, 3.456], [2.564, 3.125, 3.431], [10.928, 4.408, 9.629], [0.819, 9.227, 2.278], [7.64, 9.938, 5.889], [5.109, 7.474, 9.804], [7.134, 1.977, 6.949], [0.156, 1.124, 9.13], [3.16, 10.848, 8.29], [9.351, 1.602, 2.467], [5.12, 8.157, 1.412], [3.942, 2.424, 8.876], [7.794, 6.33, 1.327], [5.813, 4.971, 0.064], [0.394, 10.143, 10.71], [6.551, 8.307, 4.027], [8.414, 6.279, 4.566], [9.275, 0.34, 7.462], [5.636, 5.748, 2.943]], "Te": [[0.993, 3.607, 4.883], [3.131, 10.78, 6.381], [8.31, 8.152, 1.491], [3.23, 10.595, 2.542], [1.635, 3.204, 1.56], [7.994, 3.113, 8.571], [4.088, 0.636, 9.775], [3.902, 5.956, 7.757], [9.145, 0.683, 4.085], [3.796, 7.365, 0.26], [7.357, 5.553, 5.991]], "Zr": [[7.103, 10.998, 7.532], [0.566, 8.491, 6.756], [4.036, 3.908, 10.561], [4.695, 7.501, 3.316], [6.186, 10.36, 4.397], [10.796, 5.074, 7.566], [9.5, 4.876, 3.337]]}}, "structure_relaxed_by_dft": {"cubic_cell_side_angstrom": 11.043, "positions_angstrom": {"Al": [[6.291, 6.151, 9.798], [6.59, 4.946, 1.644], [6.747, 2.599, 5.372], [0.521, 2.746, 9.873], [0.669, 9.831, 3.935], [2.963, 2.851, 7.492], [1.879, 6.626, 4.922], [5.605, 1.816, 1.733]], "Hf": [[0.64, 7.16, 2.086], [8.66, 2.205, 0.803], [9.649, 10.727, 9.543], [0.194, 0.123, 1.189], [0.888, 8.249, 9.845], [8.637, 8.396, 4.852], [4.342, 4.27, 3.639], [8.763, 7.738, 8.198], [10.936, 1.313, 7.196], [9.776, 5.709, 10.738]], "O": [[3.151, 5.316, 9.321], [10.523, 4.4, 5.584], [1.093, 10.694, 6.763], [9.689, 3.024, 7.782], [8.286, 1.482, 9.636], [8.0, 3.796, 4.973], [2.758, 8.765, 10.714], [3.101, 1.599, 6.275], [10.482, 6.674, 8.911], [9.355, 0.12, 0.509], [8.097, 4.049, 1.926], [1.58, 8.396, 4.896], [5.669, 5.356, 8.299], [7.406, 7.471, 6.597], [2.003, 1.205, 1.592], [8.729, 5.376, 7.348], [4.282, 9.525, 3.9], [3.548, 4.368, 6.865], [9.647, 7.916, 0.174], [3.366, 4.316, 1.374], [9.851, 7.605, 6.432], [10.713, 0.171, 3.15], [10.823, 2.191, 0.496], [4.74, 2.055, 0.195], [6.995, 1.223, 4.335], [9.476, 7.934, 2.859], [8.643, 3.88, 10.478], [5.641, 3.437, 2.326], [10.436, 9.097, 8.515], [5.796, 0.29, 9.127], [5.261, 3.426, 5.084], [1.266, 6.2, 6.557], [0.876, 6.711, 0.142], [0.388, 1.857, 5.331], [4.761, 0.716, 2.873], [5.339, 10.848, 6.264], [1.873, 8.195, 8.154], [1.212, 3.057, 7.812], [2.143, 10.934, 4.02], [10.256, 5.523, 1.68], [7.986, 6.492, 9.624], [3.58, 6.136, 4.563], [2.117, 2.964, 10.635], [2.746, 7.375, 2.293], [7.967, 9.549, 8.864], [10.343, 9.562, 5.025], [0.807, 5.99, 3.707], [7.061, 1.212, 1.151], [0.091, 3.4, 3.322], [8.172, 10.241, 3.441], [2.668, 3.076, 3.415], [10.984, 4.408, 9.649], [0.786, 9.259, 2.215], [7.641, 9.915, 5.897], [5.166, 7.498, 9.888], [7.132, 1.97, 7.023], [0.109, 1.141, 9.195], [3.201, 10.832, 8.324], [9.072, 2.084, 2.84], [5.012, 8.301, 1.442], [3.958, 2.382, 8.895], [7.641, 6.462, 1.2], [5.82, 4.933, 11.028], [0.4, 10.057, 10.599], [6.569, 8.323, 3.985], [8.511, 6.221, 4.5], [9.274, 0.311, 7.519], [5.587, 5.798, 2.874]], "Te": [[1.078, 3.543, 4.917], [3.156, 10.783, 6.434], [8.248, 8.225, 1.425], [3.273, 10.593, 2.566], [1.694, 3.203, 1.611], [8.015, 3.1, 8.665], [4.131, 0.624, 9.814], [3.929, 5.962, 7.743], [9.123, 0.724, 4.134], [3.817, 7.362, 0.277], [7.432, 5.578, 5.951]], "Zr": [[7.108, 10.978, 7.548], [0.539, 8.601, 6.714], [4.03, 3.875, 10.579], [4.66, 7.536, 3.329], [6.182, 10.369, 4.422], [10.855, 5.027, 7.574], [9.405, 4.494, 3.392]]}}, "run_times": ["melt and quench on the learned potential PET-MAD-S 1.6 (with VASP's single points, to correct its pressure), 6 runs (99 to 104 atoms): 3,908 to 11,947 s each on 4 vCPUs (AMD EPYC, Intel Xeon).", "r²SCAN+rVV10 relaxation in VASP, 6 runs (99 to 104 atoms): 443 to 2,697 s each on 16 vCPUs (AMD EPYC, Intel Xeon).", "r²SCAN response to a field in VASP, 4 runs (99 to 104 atoms): 1,181 to 5,553 s each on 16 vCPUs (AMD EPYC, Intel Xeon).", "r²SCAN+rVV10 force constants in VASP, 4 runs (99 to 104 atoms): 503 to 1,155 s each on 16 vCPUs (AMD EPYC).", "r²SCAN+rVV10 elastic constants in VASP, 6 runs (99 to 104 atoms): 784 to 2,146 s each on 16 vCPUs (AMD EPYC, Intel Xeon).", "HSE06 levels in VASP, 4 runs (99 to 104 atoms): 182 to 371 s each on 16 vCPUs (AMD EPYC, Intel Xeon).", "r²SCAN optical spectrum in VASP, 4 runs (99 to 104 atoms): 617 to 943 s each on 16 vCPUs (AMD EPYC, Intel Xeon)."]}